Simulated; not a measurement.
{"formula": "MgPdO3", "space_group": "R3c", "property": "surface energy and band edges", "of": {"face": "(1 0 -1 4)", "terminations": ["half a plane of O, with O at 0.78 Å and Mg at 1.12 Å beneath it as cut", "half a plane of O, with O at 0.84 Å and Pd at 1.07 Å beneath it as cut"]}, "method": {"name": "r²SCAN on a slab, with HSE06 for the band edges that are marked so", "program": "dft", "known_error": "In our tests on ten faces, ionisation energies were on average 0.4 eV off in HSE06 and 0.8 in r²SCAN, and up to 1.1 and 1.7 too low (MgO), and seven faces' affinities 0.3 and 0.4 eV off on average, and up to 0.9 and 1.2; the surface energy is untested."}, "notes": ["The band edges given are the crystal's own.", "The surface stress is rough: in our test on one face of a metal, it went from 0.8 to 1.9 N/m with the mesh and the thickness.", "The cut leaves half of one plane on each side, and a face that ends in a whole plane can have very different values.", "The cut breaks 10.5 Mg–O (2.01 to 2.11 Å) and 10.5 Pd–O (2.01 to 2.03 Å) bonds per nm², for the two new faces together.", "The slab's two sides differ, so its energy and stress are their means, and any pair of numbers is in the order of the terminations.", "The slab is bare and stoichiometric. A learned potential (PET-OMat) chose its cut and starting positions, from which r²SCAN relaxed it, with its middle held. A reconstruction may have been missed."], "caution": "Some of these results are doubtful; see the notes after them.", "values": {"mean_surface_energy_J_per_m2": 1.93, "ionisation_energy_eV": [7.03, 7.0], "electron_affinity_eV": [6.02, 5.98], "ionisation_energy_hse06_eV": [8.03, 8.12], "electron_affinity_hse06_eV": [5.9, 5.99], "work_function_eV": [6.42, 6.38], "mean_tensile_surface_stress_averaged_over_directions_N_per_m": 0.9, "outer_atoms_move_out_from_slab_middle_A": [{"O": -0.14}, {"O": -0.14}]}, "structure": {"cell": {"a": 5.121, "c": 13.665}, "sites": [["Mg", "6a", 0, 0, 0], ["Pd", "6a", 0, 0, 0.2026], ["O", "18b", 0.0372, 0.3626, 0.2724]], "relaxed_in": "r²SCAN", "starting_structure": "a calculated one from the Open Quantum Materials Database", "slab": {"atoms": 60, "thickness_A": 16.2, "surface_cell": {"a": 5.12, "b": 7.46, "gamma": 90.0}}}, "ground_state": {"method": "r²SCAN", "program": "dft", "energy_above_hull_meV_per_atom": 33, "magnetic_order": "none"}, "notes_on_the_results": {"notes": ["The slab has no gap, because its faces have states of their own or charge passes between them. Moments or a larger reconstruction could open a gap and lower the energy.", "HSE06 was run on a mesh that is coarse for a slab with no gap, so its band edges are less sure.", "Another cut of this face gives 1.96 J/m², as the mean of its two sides.", "The remaining notes are on the crystal's structure and ground state.", "In our tests on compounds of Rh, Ir, Pd, Pt or Au with oxygen or a halogen, so narrow a gap in r²SCAN was typically 45 to 65% narrower than HSE06's, which may itself be too wide."]}, "run_times": {"this_property": ["The learned potential PET-OMat, first guess at the structure, which DFT may not use (10 atoms): 11 s on 4 vCPUs (Intel Xeon).", "The learned potential PET-OMat, screening and relaxations of candidate slabs, 5 runs (at most 128 atoms): from 64 s (1 face) to 8.1 min (13 faces) on 16 vCPUs (AMD EPYC), summing to 15 min.", "r²SCAN single point, 28 runs: from 12 s (30 atoms, 16 k-points, cell with vacuum) to 5.9 min (100 atoms, 60 k-points, cell with vacuum) on 16 vCPUs (AMD EPYC), summing to 35 min.", "r²SCAN single point, 7 runs: from 7 s (10 atoms, 108 k-points) to 47 s (40 atoms, 12 k-points, cell with vacuum) on 4 vCPUs (AMD EPYC), summing to 2.4 min.", "r²SCAN relaxation in a fixed cell, 11 runs (cell with vacuum): from 21 s (30 atoms, 12 k-points, 6 steps) to 2.3 min (60 atoms, 40 k-points, 6 steps) on 16 vCPUs (AMD EPYC), summing to 12 min.", "HSE06 single point with band energies (10 atoms, 196 k-points, bands at 1 k-point): 26 s on 16 vCPUs (AMD EPYC).", "r²SCAN single point with band energies, 2 runs (10 atoms, bands at 1 k-point): 6 s (4×4×4 k-mesh) and 7 s (196 k-points) on 4 vCPUs (AMD EPYC).", "r²SCAN single point with band energies, 2 runs (cell with vacuum): 72 s (60 atoms, 24 k-points, bands at 29 k-points) and 3.0 min (50 atoms, 110 k-points, bands at 38 k-points) on 16 vCPUs (AMD EPYC).", "HSE06 single point, 4 runs (cell with vacuum): from 69 s (30 atoms, 16 k-points) to 2.6 min (40 atoms, 12 k-points) on 16 vCPUs (AMD EPYC), summing to 7.0 min.", "Together these used 20 vCPU-hours.", "These runs were for 7 cuts of its faces together."]}}